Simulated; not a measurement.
{"formula": "KHoP4O12", "space_group": "C2/c", "property": "band gap", "method": {"name": "HSE06, without phonons or spin–orbit coupling", "program": "our DFT code"}, "notes": ["Real 4f levels can lie within the gap, and absorb light below it.", "The remaining notes are on the crystal's structure and ground state.", "Ho is calculated as trivalent, with its 4f electrons held in the core, so their moment and levels are left out. Its PAW file is pslibrary's, regenerated with an added f projector that was set by agreement with VASP."], "values": {"band_gap_eV": 7.47, "gap_type": "direct", "valence_top_at": "Γ", "conduction_bottom_at": "Γ", "least_direct_gap_eV": 7.47}, "structure": {"cell": {"a": 7.796, "b": 12.299, "c": 10.398, "beta": 111.1}, "sites": [["K", "4e", 0, 0.1837, 0.25], ["Ho", "4e", 0, 0.8809, 0.25], ["P", "8f", 0.0427, 0.3282, 0.9972], ["P", "8f", 0.2198, 0.4766, 0.4395], ["O", "8f", 0.0561, 0.2414, 0.6018], ["O", "8f", 0.0676, 0.429, 0.91], ["O", "8f", 0.0995, 0.3702, 0.4334], ["O", "8f", 0.1444, 0.01, 0.4176], ["O", "8f", 0.2135, 0.3003, 0.1149], ["O", "8f", 0.2195, 0.0289, 0.6796]], "relaxed_in": "r²SCAN", "starting_structure": "a calculated one from the Materials Project"}, "ground_state": {"method": "r²SCAN", "program": "our DFT code", "energy_above_hull_meV_per_atom": 0, "band_gap_eV": 6.3, "magnetic_order_without_4f_moments": "none"}, "notes_on_the_results": {"on_the_method": {"known_error": "In our tests on 19 crystals other than halides to which it gave over 6 eV, HSE06 missed the measured gap, mostly an edge of absorption, by 0.65 eV on average, and was usually too narrow."}}, "run_times": {"this_property": ["Our DFT code, HSE06 single point with band energies (36 atoms, 12 k-points, bands at 5 k-points): 3.9 min on 16 vCPUs (AMD EPYC)."]}}